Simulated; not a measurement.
{"formula": "Rb2TlSbO4", "space_group": "I-4", "property": "band gap", "method": {"name": "HSE06, without phonons or spin–orbit coupling, but for the values that name the coupling", "program": "dft", "known_error": "In our tests on 31 oxides and halides of Zn, Cd, Ga, In, Ge, Sn or Sb, HSE06's gap was nearly always narrower than the measured one, by 0.55 eV on average."}, "notes": ["HSE06's band edges were sought on its k-mesh, at points where the ground state's bands lie at or near their edges, and where its own levels pointed to a narrower gap. So a place that symmetry doesn't fix is usually taken from those bands, and is only rough.", "The change that spin–orbit coupling makes to the gap is from HSE06 made self-consistent with it.", "Coordinates of k are in the reciprocal axes of the conventional cell."], "values": {"band_gap_eV": 3.68, "gap_type": "indirect", "valence_top_at": "zone-boundary point k = (0, 0, 1)", "conduction_bottom_at": "near k = (0, 0, 0.54)", "least_direct_gap_eV": 3.88, "least_direct_gap_at": "near k = (0.01, 0.01, 0.64)", "band_gap_with_spin_orbit_eV": 3.57, "least_direct_gap_with_spin_orbit_eV": 3.76}, "structure": {"cell": {"a": 6.805, "c": 7.738}, "sites": [["Rb", "2a", 0, 0, 0], ["Rb", "2c", 0, 0.5, 0.25], ["Tl", "2b", 0, 0, 0.5], ["Sb", "2d", 0, 0.5, 0.75], ["O", "8g", 0.1545, 0.3312, 0.6113]], "relaxed_in": "r²SCAN", "starting_structure": "a calculated one from the Alexandria database"}, "ground_state": {"method": "r²SCAN", "program": "dft", "energy_above_hull_meV_per_atom": 79, "band_gap_eV": 3.02, "band_gap_with_spin_orbit_eV": 2.89, "magnetic_order": "none"}, "run_times": {"this_property": ["HSE06 single point with band energies, 2 runs (8 atoms, 3×3×3 k-mesh): 14 s (bands at 4 k-points) and 24 s (bands at 6 k-points) on 16 vCPUs (Intel Xeon).", "HSE06+SOC single point with band energies (8 atoms, 3×3×3 k-mesh, bands at 4 k-points): 97 s on 16 vCPUs (Intel Xeon).", "Together these used 36 vCPU-minutes."]}}